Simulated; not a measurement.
{"formula": "TlHgMnCl5", "space_group": "C2/c", "property": "magnetic ground state among collinear orders", "method": {"name": "r²SCAN+U+rVV10 (U = 1.7 eV on Mn)", "program": "dft", "known_error": "On oxides and halides with a U in our tests, it told rightly whether a magnet has a net moment or is an antiferromagnet in 158 of 184, missed measured ordered moments by 0.3 μB on average, and gave an order to 10 of 11 that really have none. Its competing phases and elements may have used any of our builds. Put on one zero, their energies agreed within 0.13 meV per atom in nine of ten, but about one magnetic run in fifty ended in another state."}, "notes": ["The moments are spins alone, and a site's is that within a sphere whose radius is about 0.4 of its atom's shortest bond.", "The values with spin–orbit coupling rest on a further run, with no atom moved and the spins started along c. All the others leave it out.", "In our tests on five chlorides and bromides, the gap in r²SCAN with a U was up to 1.5 eV too narrow."], "caution": "Some of these results are doubtful; see the notes after them.", "structure": {"cell": {"a": 8.745, "b": 12.081, "c": 9.031, "beta": 110.85}, "sites": [["Tl", "4e", 0, 0.3547, 0.25], ["Hg", "4a", 0, 0, 0], ["Mn", "4e", 0, 0.6816, 0.25], ["Cl", "4e", 0, 0.0887, 0.25], ["Cl", "8f", 0.1259, 0.2059, 0.6133], ["Cl", "8f", 0.18, 0.4291, 0.9569]], "relaxed_in": "r²SCAN+U+rVV10 (U = 1.7 eV on Mn)", "starting_structure": "a calculated one from the Alexandria database"}, "values": {"magnetic_order": "antiferromagnetic", "kind_of_order_is_decided_in_this_method": true, "net_moment_μB_per_formula_unit": 0.0, "site_moments_μB": {"Mn": [4.32, -4.32]}, "with_spin_orbit": {"sizes_of_spin_moments_μB": {"Mn": 4.32}}, "without_it_on_the_same_k_points": {"sizes_of_spin_moments_μB": {"Mn": 4.32}}, "list_of_orders": [{"order": "the ground state's order (spins opposed in all of the Mn–Mn pairs at 5.31 Å and none at 6.30 Å)", "energy_meV_per_magnetic_atom": -1.4}, {"order": "spins opposed in half of the Mn–Mn pairs at 5.31 Å and half at 6.30 Å", "energy_meV_per_magnetic_atom": -1.1}, {"order": "spins opposed in all of the Mn–Mn pairs at 5.31 Å and half at 6.30 Å", "energy_meV_per_magnetic_atom": -0.9}, {"order": "spins opposed in none of the Mn–Mn pairs at 5.31 Å and all at 6.30 Å", "energy_meV_per_magnetic_atom": -0.8}, {"order": "parallel spins", "energy_meV_per_magnetic_atom": 0}]}, "ground_state": {"method": "r²SCAN+U+rVV10", "program": "dft", "energy_above_hull_meV_per_atom": 67}, "notes_on_the_results": {"notes": ["By their coarse meshes of k-points, the list's energies can be several meV off.", "Spins are opposed in all of the Mn–Mn pairs at 5.31 Å and in none at 6.30 Å. The spins form alternating (100) layers, 4.1 Å apart.", "This is the lowest state found from ten collinear starts. The list's distances and energies, per Mn, are from rougher runs with fewer k-points, on the structure relaxed from parallel spins. With the full k-points, and relaxed only where that promised a gain, this state lies 1.3 meV per Mn below parallel spins. Relaxing this order promised next to no gain, so its structure is the one to which the parallel start relaxed. The list leaves out further states, from −0.8 up."]}}